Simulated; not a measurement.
{"formula": "Y3RuGa3Si2", "space_group": "P-62m", "property": "relaxed structure and formation energy", "method": {"name": "r²SCAN", "program": "dft", "known_error": "On alloys and other crystals with few anions or none in our tests, it missed measured formation enthalpies by 0.05 eV per atom and volumes by 1.5% on average. Its competing phases and elements may have used any of our builds. Put on one zero, their energies agreed within 0.13 meV per atom in nine of ten, but about one magnetic run in fifty ended in another state."}, "notes": ["A learned potential took the relaxation's first steps, and DFT finished it. No distortion of lower symmetry was looked for, except any that an order of spins or orbitals brings, so the crystal may be unstable against one.", "The hull is built from a list of measured and predicted phases of these elements, in the same method. Most of those were relaxed by a learned potential and then loosely by DFT, which in a few left the potential's cell as it was.", "In our tests the cohesive energies of 22 transition metals missed by 0.4 eV per atom on average, and a compound carries its elements' errors in proportion.", "The states at the Fermi level are averaged over about 0.1 eV.", "Our list of phases has no other structure of this formula, so none was compared."], "values": {"formation_energy_eV_per_atom": -0.754, "energy_above_hull_meV_per_atom": 102, "cohesive_energy_eV_per_atom": 4.81, "band_gap_eV": 0.0, "states_at_fermi_level_per_eV_per_atom": 0.34, "unenhanced_sommerfeld_coefficient_mJ_per_K2_per_mol_of_atoms": 0.79, "density_g_per_cm3": 6.07, "volume_Å3_per_atom": 19.26, "magnetic_order": "none", "dimensions_of_bonding": 3, "is_polar": false, "nearest_neighbours_Å": {"Ru–Ga": 2.65, "Ga–Si": 2.71, "Y–Ru": 2.87}, "neighbours": {"Y": "1 Ru at 2.87 Å, 4 Si at 2.96 Å, 6 Ga (2 at 3.21 and 4 at 3.26 Å) and 4 Y at 3.58 Å", "Ru": "6 Ga at 2.65 Å and 3 Y at 2.87 Å", "Ga": "2 Ru at 2.65 Å, 2 Si at 2.71 Å, 2 Ga at 2.77 Å and 6 Y (2 at 3.21 and 4 at 3.26 Å)", "Si": "3 Ga at 2.71 Å and 6 Y at 2.96 Å"}, "shortest_distances_of_other_pairs_Å": {"Si–Si": 3.97}, "lowest_mixture_of_other_formulas": [{"formula": "YGa2", "space_group": "P6/mmm", "share_of_atoms": 0.5, "formation_energy_eV_per_atom": -0.773, "structure_is_from": "the Materials Project"}, {"formula": "YRu2Si2", "space_group": "I4/mmm", "share_of_atoms": 0.278, "formation_energy_eV_per_atom": -0.97, "structure_is_from": "the Materials Project"}, {"formula": "YSi", "space_group": "Cmcm", "share_of_atoms": 0.222, "formation_energy_eV_per_atom": -0.9, "structure_is_from": "the Materials Project"}], "energy_above_that_mixture_meV_per_atom": 102}, "structure": {"cell": {"a": 6.882, "c": 4.226}, "sites": [["Y", "3f", 0.4164, 0, 0], ["Ru", "1a", 0, 0, 0], ["Ga", "3g", 0.7678, 0, 0.5], ["Si", "2d", "1/3", "2/3", 0.5]], "relaxed_in": "r²SCAN", "before_relaxation": {"source": "a calculated one from the Alexandria database", "space_group": "P-62m", "cell": {"a": 6.915, "c": 4.231}, "sites": [["Y", "3f", 0.4172, 0, 0], ["Ru", "1a", 0, 0, 0], ["Ga", "3g", 0.7653, 0, 0.5], ["Si", "2d", "1/3", "2/3", 0.5]]}}, "notes_on_the_results": {"notes": ["The formation energy is relative to hcp Y (ferromagnetic in r²SCAN, unlike the real metal; the moments lower that metal by about 40 meV per Y atom), hcp Ru, α-Ga and diamond Si.", "No lower state came from starting with parallel or opposed spins."]}, "run_times": {"relaxation_and_ground_state": ["The learned potential PET-MAD, first guess at the structure, which DFT may not use (9 atoms): 12 s on 4 vCPUs (Intel Xeon).", "r²SCAN single point, 10 runs: from 10 s (9 atoms, 225 k-points, light settings) to 27 s (18 atoms, 5×5×5 k-mesh, spin-polarised, light settings) on 4 vCPUs (Intel Xeon), summing to 2.6 min.", "r²SCAN single point, 2 runs (18 atoms, spin-polarised, light settings): 18 s (162 k-points) and 20 s (180 k-points) on 16 vCPUs (AMD EPYC).", "r²SCAN relaxation (9 atoms, 324 k-points, 5 steps): 18 s on 4 vCPUs (Intel Xeon).", "r²SCAN single point with band energies (9 atoms, 324 k-points, bands at 134 k-points): 11 s on 16 vCPUs (AMD EPYC).", "Together these used 26 vCPU-minutes."]}}